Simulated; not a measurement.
{"formula": "KZnF3", "space_group": "Pm-3m", "property": "the electronic and static permittivities, Born charges and optical vibrations at Γ", "method": {"name": "the dielectric response, starting from the crystal as relaxed in r²SCAN0", "program": "our DFT code", "run_in": "r²SCAN0", "as_run": ["Our DFT code calculated the response to a field and the vibrations at Γ by perturbation theory in r²SCAN0, for the relaxed crystal."], "by_quantity": ["birefringence: r²SCAN0, of the electrons alone, at long wavelengths; in size", "refractive index: r²SCAN0, of the electrons alone, at long wavelengths"], "in_general": "Perturbation theory gives the electronic permittivity and, except in most magnets, the Born charges. Where it can't take the ground state's functional, another stands in. Harmonic vibrations give the ions' part. Against measurements, r²SCAN's electronic permittivity was typically 5% off (HSE06's 2%), at worst 31% high or 66% low, and the top frequency 3%. Across 120 crystals, r²SCAN's static permittivity was typically 4% off below 20, and 21% above. Our DFT code gives the electrons' response and force constants. A repeat uses VASP. Our own scripts take slopes where runs give only forces or Berry phases, impose symmetry and sum rules, find the modes, and apply Gonze and Lee's formulas."}, "notes": ["Our DFT code calculated the response to a field and the vibrations at Γ by perturbation theory in r²SCAN0, for the relaxed crystal."], "structure": {"cell": {"a": 4.025}, "sites": [["K", "1a", 0, 0, 0], ["Zn", "1b", 0.5, 0.5, 0.5], ["F", "3c", 0, 0.5, 0.5]], "relaxed_in": "r²SCAN0", "starting_structure": "a measured one from the Crystallography Open Database"}, "values": {"electronic_permittivity": 2.14, "static_permittivity": 8.0, "refractive_index": 1.463, "birefringence": 0, "lowest_optical_vibration_at_Γ_in_cm⁻¹": 134, "highest_vibration_at_Γ_without_the_longitudinal_shift_in_cm⁻¹": 438, "highest_vibration_at_Γ_with_the_longitudinal_shift_in_cm⁻¹": 511}, "notes_on_the_results": {"notes": ["Electronic permittivity ε∞, with the ions held: 2.14. Well below the gap and above the vibrations, the mean gives a refractive index of 1.463.", "Born charges in e, as means over directions: K +1.18, Zn +2.29, F −1.16 (principal values −1.65, −0.91 and −0.91).", "Static permittivity, with the ions free and the cell held: 7.98. Of the 5.84 that the ions add to the mean, 3.16 comes from the vibration at 199 cm⁻¹ (kinetic energy 61% F and 39% Zn), 2.17 from that at 134 cm⁻¹ (76% K, 12% F and 12% Zn) and 0.51 from that at 438 cm⁻¹ (91% F). The polar vibrations' mean frequency, weighted by what each adds and taken over inverse squares, is 170 cm⁻¹.", "Optical vibrations at Γ, without the longitudinal shift, in cm⁻¹: 134* (×3), 165 (×3), 199* (×3), 438* (×3). Those marked * are infrared-active. The lowest one's kinetic energy is 76% K, 12% F and 12% Zn, and the highest one's 91% F. With the field that a long polar wave brings, the highest frequency in any direction is 511 cm⁻¹, and that vibration's kinetic energy is 80% F and 18% Zn."]}, "run_times": {"this_calculation": ["Our DFT code, r²SCAN0 DFPT Γ-point phonons with their ground state (5 atoms, 128 k-points): 60 s on 16 vCPUs (AMD EPYC).", "Our DFT code, r²SCAN0 single point (5 atoms, 54 k-points): 6 s on 16 vCPUs (Intel Xeon).", "Our DFT code, r²SCAN0 DFPT permittivity and Born charges with their ground state (5 atoms, 54 k-points): 10 s on 16 vCPUs (AMD EPYC).", "Together these used 20 vCPU-minutes."]}}